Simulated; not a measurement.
{"formula": "GaBr2", "space_group": "R3c", "property": "Bader charges", "method": {"name": "r²SCAN+rVV10, with Bader's analysis of the density", "program": "our DFT code", "known_error": "In our tests on over 100 crystals, our DFT code's and VASP's mean charges of an element differed by 0.01 e in the median, and by about 0.3 e at most, in perchlorates, where our DFT code's match a calculation with all the electrons."}, "notes": ["Sites are numbered by element in the order of the structure's list, and are given only where an element's atoms differ by 0.05 e or more.", "A Bader charge is not an oxidation state: in a salt it's usually smaller, and in an alloy it also counts how the atoms share the space.", "Our own script averages the atoms' charges, and gives any maximum of the density on a bond between two like atoms of a non-metal or metalloid to those atoms.", "The remaining notes are on the crystal's structure and ground state.", "A real form can lie above another if it is made at high pressure or temperature. DFT can also misrank two forms, as r²SCAN puts rutile above anatase, and hcp Co above bcc.", "The gap of a halide in r²SCAN+rVV10 is typically 25 to 35% too narrow, by our tests."], "caution": "The crystal's structure or ground state is in some doubt; see the notes after the results.", "structure": {"cell": {"a": 21.228, "c": 8.532}, "sites": [["Ga", "18b", 0.0171, 0.1998, 0], ["Ga", "18b", 0.0088, 0.2162, 0.4617], ["Br", "18b", 0.0452, 0.4926, 0.815], ["Br", "18b", 0.0493, 0.119, 0.8895], ["Br", "18b", 0.0691, 0.3943, 0.4784], ["Br", "18b", 0.202, 0.4521, 0.8298]], "relaxed_in": "r²SCAN+rVV10", "starting_structure": "a calculated one from the Materials Project"}, "values": {"mean_charges_e": {"Ga": 1.06, "Br": -0.53}, "charges_of_unlike_sites_e": {"Ga1": 1.4, "Ga2": 0.71}, "mean_basin_volumes_Å3": {"Ga": 18.6, "Br": 36.5}}, "ground_state": {"method": "r²SCAN+rVV10", "program": "our DFT code", "energy_above_hull_meV_per_atom": 24, "magnetic_order": "none"}, "notes_on_the_results": {"notes": ["The remaining notes are on the crystal's structure and ground state.", "The crystal's strongest bonds, judged by their lengths, formed chains before its relaxation, and now form a three-dimensional network.", "The crystal lies 24 meV per atom above another structure of this formula, one from Alexandria in space group C2/m."]}, "run_times": {"this_property": ["Our DFT code, r²SCAN+rVV10 single point with Bader charges (36 atoms, 45 k-points): 64 s on 16 vCPUs (Intel Xeon)."]}}